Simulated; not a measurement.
{"formula": "ZnSb", "space_group": "Pbca", "property": "the elastic constants, and the bulk, shear and Young's moduli", "method": {"name": "small strains, starting from the crystal as relaxed in OFR2", "program": "VASP 6.6.1", "run_in": "OFR2", "as_run": ["VASP strained the relaxed crystal, in OFR2."], "in_general": "The cell is strained slightly along each independent direction, its atoms are relaxed, and the elastic constants are read from the stresses, in the ground state's own method and magnetic order. The moduli are Hill's means for a dense polycrystal at 0 K. They say how a perfect crystal gives at first, and nothing of when it yields or breaks. Our DFT code, VASP or ABINIT gives the forces and stresses, and our own scripts fit the constants to them. Outside our DFT code they also relax the atoms, and they correct VASP's stress for its cutoff."}, "notes": ["VASP strained the relaxed crystal, in OFR2."], "structure": {"cell": {"a": 6.156, "b": 7.656, "c": 8.046}, "sites": [["Zn", "8c", 0.0382, 0.1048, 0.1264], ["Sb", "8c", 0.1423, 0.5837, 0.8904]], "relaxed_in": "OFR2", "starting_structure": "a measured one from the Crystallography Open Database"}, "values": {"bulk_modulus_in_GPa": 58, "shear_modulus_in_GPa": 35, "Young's_modulus_in_GPa": 87}, "notes_on_the_results": {"notes": ["Elastic constants in GPa (atoms relaxed under strains of about 1%, x along a and y in the plane of a and b): C₁₁ = 104, C₁₂ = 34.9, C₁₃ = 34.4, C₂₂ = 114, C₂₃ = 30.4, C₃₃ = 100, C₄₄ = 22.5, C₅₅ = 47.1, C₆₆ = 37.1.", "A polycrystal, by Hill's mean: bulk modulus 57.5 GPa, shear modulus 34.9 GPa, Young's modulus 87.1 GPa, Poisson's ratio 0.25."]}, "run_times": {"this_calculation": ["The learned potential PET-OMat, finite-difference Hessian to precondition DFT's relaxation, 6 runs (16 atoms): 9 to 13 s each on 4 vCPUs (Intel Xeon), summing to 67 s.", "VASP, OFR2 relaxation in a fixed cell for the elastic constants, 6 runs (16 atoms, 560 k-points): from 45 min (3 steps) to 89 min (6 steps) on 32 vCPUs, summing to 5.9 h.", "Together these used 188 vCPU-hours."]}}